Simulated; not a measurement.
{"formula": "Na14Mg2Te9", "space_group": "P-3", "property": "point defect", "of": {"defect": "interstitial Na"}, "method": {"name": "DD-RSH-CAM supercell at one k-point, with the atoms held where r²SCAN+rVV10 left them after a search in PBEsol, and corrected for its size", "program": "VASP 6.6.1, with our DFT code for the band gap and the permittivities, and pydefect 0.10.1 for the correction"}, "notes": ["Charges from +1 to −1 were calculated, in a supercell of 75 atoms whose images lie 15.1 Å apart. There, at one mean-value k-point, away from Γ, VASP relaxed six defect structures with PBEsol, and then, with r²SCAN+rVV10, the best at each charge that the defect held. A relaxation stops, often at its first step in the second functional, once it is predicted to gain under 4 meV more in the first or 8 meV in the second, and that gain is counted. One that runs out of steps may have up to 50 meV left. The size correction (after Kumagai and Oba) uses a static permittivity of 6.5 to 6.7 by axis.", "Only its likeliest places were calculated, so a lower one may have been missed. Only the nearest neighbours are listed, so longer bonds may be left out.", "A shallow level's depth isn't the hybrid's own, since the model takes its mass and permittivity from the study in r²SCAN.", "The remaining notes are on the crystal's structure and ground state.", "The gap in r²SCAN+rVV10 is typically 20 to 30% too narrow, by our tests.", "With spin–orbit coupling a gap in r²SCAN+rVV10 is usually too narrow, so it needn't be nearer the real one than the gap without."], "caution": "Some of these results are doubtful; see the notes after them.", "values": {"host_band_gap_eV": 4.02, "stable_charges": [1, 0], "transition_levels": [{"charges": "+1/0", "above_valence_band_eV": 3.95, "below_conduction_band_eV": 0.08, "kind": "shallow donor"}]}, "structure": {"cell": {"a": 8.786, "c": 12.303}, "sites": [["Na", "2c", 0, 0, 0.251], ["Na", "6g", 0.0241, 0.3498, 0.0891], ["Na", "6g", 0.0538, 0.682, 0.4078], ["Mg", "2d", "1/3", "2/3", 0.7422], ["Te", "1a", 0, 0, 0], ["Te", "2d", "1/3", "2/3", 0.9715], ["Te", "6g", 0.0465, 0.6938, 0.6629]], "relaxed_in": "r²SCAN+rVV10", "starting_structure": "a calculated one from the Alexandria database"}, "ground_state": {"method": "r²SCAN+rVV10", "program": "our DFT code", "energy_above_hull_meV_per_atom": 7, "magnetic_order": "none"}, "notes_on_the_results": {"notes": ["VASP then ran DD-RSH-CAM on two of the defect's structures and on the perfect cell, with the atoms held. Those are the states that were stable in r²SCAN or might become so, and the hybrid hasn't tested any other charge. The valence-band top is the perfect cell's highest level, moved by r²SCAN's step from its k-point to the true top, and the gap of 4.0 eV is DD-RSH-CAM's by our DFT code. These values leave out spin–orbit coupling, which narrows the ground state's gap by 0.23 eV. DD-RSH-CAM's share of exact exchange falls from 100% at short range to 26% at long range, which is the inverse of the crystal's electronic permittivity, and is half way between at 0.5 Å.", "As the Fermi level rises through the gap, the defect's charge goes from +1 to 0. (+1/0) is shallow: no deeper state of its electron was found, and a hydrogen-like model with a calculated band mass of 0.25 free-electron masses binds it by roughly 0.077 eV. No negative state was found to be stable in the gap.", "Counting from the valence-band top, the study from r²SCAN+rVV10's energies, in HSE06's gap of 3.0 eV, has (+1/0) shallow, about 0.077 eV from the conduction-band bottom by a hydrogen-like model.", "At a charge of +1, it has 4 Te at 3.16 to 3.25 Å and 6 Na at 3.53 Å.", "In DD-RSH-CAM some of the charge is in a band at a charge of 0, so that state is left out.", "These further numbers aren't settled. A state at a charge of 0 isn't counted, since some of the charge is in a band. If it is counted, then by DD-RSH-CAM's own states, at +1 and 0, (+1/0) lies 0.14 eV below the conduction-band bottom. The energy of so spread an electron depends on the cell. At its one k-point, the perfect crystal's lowest empty level lies 0.49 eV above the conduction-band bottom, and the electron gains up to 0.34 eV by exchange with itself.", "The remaining notes are on the crystal's structure and ground state.", "The ground state's band edges weren't searched for again with spin–orbit coupling, so its gap with that may be too wide."], "on_the_method": {"known_error": "This sort of defect wasn't checked systematically, but donors' levels deeper than 0.1 eV were 0.4 eV from measured ones on average, and anion vacancies' 0.2 eV."}}, "run_times": {"this_property": ["Our DFT code, r²SCAN DFPT permittivity and Born charges with their ground state (25 atoms, 18 k-points, further k-points of its own for the field's response): 67 s on 16 vCPUs (Intel Xeon).", "Our DFT code, RPA@r²SCAN dielectric matrix at one q-point with its ground state (25 atoms, 1 k-point, 3,431 empty bands, 100 eV screening cutoff): 4.2 min on 16 vCPUs (Intel Xeon).", "Our DFT code, DD-RSH-CAM single point (25 atoms, 18 k-points): 3.7 min on 32 vCPUs (Intel Xeon).", "Our DFT code, DD-RSH-CAM's screened stand-in single point with band energies (25 atoms, 18 k-points, bands at 2 k-points): 4.2 min on 32 vCPUs (Intel Xeon).", "Our DFT code, r²SCAN single point (25 atoms, 18 k-points): 22 s on 4 vCPUs (Intel Xeon).", "Our DFT code, r²SCAN single point (25 atoms, 48 k-points): 14 s on 16 vCPUs (Intel Xeon).", "Our DFT code, r²SCAN single point with band energies, 3 runs (25 atoms): from 15 s (24 k-points, bands at 4 k-points) to 28 s (18 k-points, bands at 37 k-points) on 16 vCPUs (Intel Xeon), summing to 67 s.", "Our DFT code, HSE06 single point with band energies (25 atoms, 18 k-points, bands at 2 k-points): 3.5 min on 32 vCPUs (Intel Xeon).", "Our DFT code, r²SCAN DFPT Γ-point phonons, permittivity and Born charges with their ground state (25 atoms, 18 k-points, further k-points of its own for the field's response): 3.1 min on 16 vCPUs (Intel Xeon).", "pydefect, finite-size charge corrections, 7 runs: 2 to 3 s each on 4 vCPUs, summing to 18 s.", "Its runs, timed or not, include those on the perfect crystal, and the semilocal search for the defect's structures."]}}